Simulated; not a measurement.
{"material": "amorphous W₅₂Ta₂₆Si₁₅P₇", "family": "amorphous metals", "design": {"base": "W", "second": "Si", "second_percent": 15, "third": "Ta", "third_percent": 26, "fourth": "P", "fourth_percent": 7}, "nominal_atomic_percent": {"P": 7.0, "Si": 15.0, "Ta": 26.0, "W": 52.0}, "method": "One cell of this glass, which learned potentials quenched from the melt and DFT then relaxed. One cell's values scatter about the glass's. So fast a quench leaves more disorder than a real glass has, and the composition may really crystallise or unmix. VASP then calculated the cells in r²SCAN at one k-point, without spin. A cell counts as relaxed if no force is over 0.15 eV/Å. For the moduli, our DFT code relaxed the atoms of this cell further, to a tolerance of 0.01 eV/Å, in r²SCAN at one k-point, at VASP's volume and with spin treated as in VASP. No atom moved by more than 0.03 Å. Our DFT code then relaxed the atoms again under each of six strains, at ±1%. A cell gives no moduli if an atom then moves by over 0.15 Å. One k-point is coarse for a metal, so a finer mesh could move the moduli either way. The moduli are Voigt's averages, an upper bound. Neighbours are counted within the mean of their solid-angle shells (but within 0.4 Å of the sum of their covalent radii for a pair of B or P with B, Si, P or Ge), and their means are over the atoms. The mean bond length averages each kind of bond's median. The formation energy is from the elements' crystals and molecules, whose runs had their own cutoff and k-meshes, with no correction.", "check_against_measurements": {"summary": "Against measurements on amorphous metals, this method's mean error, and its root-mean-square error in a change, were: density 3% high and 9% (31 cases); Young's modulus 9% low and 17% (58 cases, and 2 with no value). Over amorphous materials of all sorts, they were 1% high and 2% for 50 bond lengths, and 1% high and 13% for 53 coordination numbers. No formation energy or thermal conductivity was compared. Magnetisations were compared almost only for alloys rich in Fe, Co and Ni. The spins start parallel, so a dilute alloy can keep a moment here and really be no ferromagnet, as Co₄₅Y₅₅ did, with 0.12 T. Moduli for which DFT relaxed the atoms under strain, as here, weren't compared with measurements. In those that were, a learned potential proposed how the atoms shift, which relaxes them less fully, and so gives stiffer values. So this record's method is probably further below measured moduli, on average, than that comparison shows.", "properties": {"density": {"bar": "missed, with an error in a change of 9%, against a bar of 5.5% and 80% for predicting no change", "least_change_taken_as_resolved": "10%"}, "Young's modulus": {"bar": "unchecked", "least_change_taken_as_resolved": "22%"}}}, "atoms_in_the_cell": {"P": 7, "Si": 15, "Ta": 25, "W": 51}, "density_g_per_cm3": 15.439, "youngs_modulus_gpa": 172.075, "mean_coordination": 12.429, "mean_bond_length_angstrom": 2.858, "formation_energy_ev_per_atom": 0.033, "bulk_modulus_gpa": 239.234, "shear_modulus_gpa": 62.341, "failures": [], "structure_from_the_learned_potential": {"cubic_cell_side_angstrom": 11.605, "positions_angstrom": {"P": [[1.067, 7.896, 9.455], [10.603, 4.491, 5.23], [1.007, 2.777, 11.051], [5.299, 5.388, 4.603], [4.891, 5.631, 9.635], [8.821, 10.869, 10.29], [1.883, 10.074, 5.041]], "Si": [[1.841, 4.063, 7.85], [7.319, 5.167, 5.897], [10.302, 10.035, 6.889], [5.286, 9.477, 11.039], [0.087, 1.037, 2.9], [6.628, 10.332, 3.457], [4.158, 4.92, 1.073], [1.932, 5.136, 3.479], [5.751, 0.71, 0.228], [7.425, 3.805, 10.636], [3.056, 8.499, 1.755], [7.976, 1.672, 1.975], [7.989, 7.185, 8.911], [1.524, 10.984, 9.425], [7.004, 0.159, 6.955]], "Ta": [[3.115, 10.808, 7.117], [8.671, 3.054, 6.26], [10.607, 10.648, 0.474], [5.061, 0.532, 5.212], [5.672, 3.183, 6.045], [0.606, 0.311, 7.083], [1.364, 10.315, 2.54], [10.466, 2.022, 0.738], [2.831, 6.436, 8.368], [0.924, 2.99, 4.747], [10.366, 7.655, 8.298], [9.283, 0.627, 8.027], [9.283, 5.701, 10.352], [11.068, 5.73, 2.803], [4.017, 3.44, 3.431], [5.903, 8.368, 1.683], [0.989, 8.825, 7.039], [4.055, 9.729, 3.877], [3.485, 2.224, 0.67], [1.468, 7.676, 4.037], [2.697, 0.993, 3.415], [8.517, 8.39, 3.337], [7.042, 4.916, 8.404], [10.287, 0.879, 5.319], [3.456, 7.934, 5.962]], "W": [[5.17, 2.462, 10.218], [3.797, 11.499, 10.329], [7.925, 7.524, 6.419], [3.967, 10.822, 1.295], [0.707, 5.897, 6.338], [11.081, 7.657, 11.333], [0.214, 5.515, 9.203], [9.88, 2.886, 3.372], [8.653, 4.151, 1.251], [5.547, 9.564, 6.86], [8.191, 8.556, 10.95], [4.249, 3.845, 8.207], [1.62, 6.424, 1.067], [6.091, 7.856, 4.576], [7.756, 1.027, 4.519], [5.703, 7.962, 8.966], [9.366, 11.256, 2.793], [8.157, 9.59, 8.232], [7.446, 10.583, 0.956], [9.606, 5.373, 7.295], [1.226, 3.239, 1.943], [5.45, 0.95, 2.683], [6.464, 5.8, 2.413], [1.65, 9.314, 11.435], [2.303, 1.862, 9.197], [5.311, 6.299, 6.918], [2.614, 4.576, 10.599], [11.219, 1.091, 9.828], [3.156, 4.943, 5.758], [11.314, 2.973, 7.371], [6.462, 11.196, 9.531], [8.898, 6.774, 1.25], [4.818, 1.01, 7.887], [3.896, 7.17, 11.286], [7.004, 3.47, 3.675], [2.92, 2.122, 6.308], [11.293, 4.722, 0.231], [8.145, 1.408, 10.976], [3.903, 6.642, 3.057], [9.56, 3.219, 9.312], [6.603, 6.163, 11.305], [1.408, 0.562, 0.503], [10.411, 7.522, 5.254], [11.059, 8.5, 2.162], [3.328, 9.011, 9.171], [8.227, 10.13, 5.447], [7.056, 2.264, 8.478], [6.079, 3.208, 1.078], [11.084, 9.964, 4.52], [8.737, 5.628, 4.058], [10.86, 9.994, 9.393]]}}, "structure_relaxed_by_dft": {"cubic_cell_side_angstrom": 11.607, "positions_angstrom": {"P": [[1.092, 7.888, 9.424], [10.587, 4.472, 5.183], [1.019, 2.805, 11.12], [5.329, 5.403, 4.596], [4.904, 5.599, 9.667], [8.863, 10.877, 10.268], [1.833, 10.213, 5.022]], "Si": [[1.812, 4.053, 7.846], [7.334, 5.154, 5.895], [10.27, 10.001, 6.856], [5.247, 9.484, 11.042], [0.098, 1.062, 2.92], [6.593, 10.334, 3.413], [3.816, 4.798, 1.217], [1.909, 5.2, 3.613], [5.755, 0.738, 0.256], [7.51, 3.782, 10.643], [3.132, 8.495, 1.717], [8.009, 1.776, 1.989], [8.001, 7.172, 8.95], [1.529, 10.992, 9.421], [6.984, 0.195, 6.973]], "Ta": [[3.106, 10.781, 7.172], [8.668, 3.018, 6.26], [10.622, 10.713, 0.447], [5.042, 0.385, 5.276], [5.7, 3.145, 6.027], [0.582, 0.238, 7.056], [1.367, 10.267, 2.46], [10.512, 2.092, 0.787], [2.853, 6.411, 8.348], [0.979, 3.019, 4.75], [10.379, 7.655, 8.259], [9.311, 0.611, 8.014], [9.379, 5.667, 10.31], [11.093, 5.838, 2.859], [3.988, 3.417, 3.504], [5.899, 8.36, 1.656], [1.012, 8.826, 7.005], [4.009, 9.67, 3.86], [3.506, 2.16, 0.703], [1.451, 7.774, 4.025], [2.667, 0.962, 3.469], [8.477, 8.395, 3.313], [7.066, 4.889, 8.394], [10.218, 0.847, 5.299], [3.445, 7.912, 5.965]], "W": [[5.213, 2.494, 10.219], [3.799, 11.485, 10.341], [7.943, 7.526, 6.433], [4.012, 10.835, 1.346], [0.733, 5.889, 6.139], [11.104, 7.672, 11.252], [0.221, 5.554, 9.115], [9.876, 2.868, 3.431], [8.661, 4.194, 1.272], [5.574, 9.507, 6.891], [8.354, 8.553, 10.971], [4.252, 3.816, 8.198], [1.587, 6.5, 1.199], [6.073, 7.892, 4.549], [7.688, 1.019, 4.479], [5.717, 7.953, 9.001], [9.273, 11.287, 2.703], [8.104, 9.599, 8.215], [7.401, 10.541, 0.924], [9.622, 5.374, 7.222], [1.339, 3.295, 1.996], [5.455, 1.038, 2.753], [6.259, 5.706, 2.243], [1.667, 9.296, 11.434], [2.27, 1.878, 9.25], [5.348, 6.328, 6.919], [2.576, 4.569, 10.536], [11.23, 1.129, 9.849], [3.236, 4.869, 5.808], [11.307, 2.929, 7.36], [6.502, 11.199, 9.568], [8.881, 6.741, 1.266], [4.806, 1.038, 7.951], [3.93, 7.043, 11.356], [7.0, 3.489, 3.682], [2.909, 2.079, 6.353], [11.322, 4.765, 0.243], [8.164, 1.369, 11.069], [3.885, 6.649, 3.091], [9.599, 3.212, 9.251], [6.725, 6.158, 11.237], [1.428, 0.571, 0.516], [10.406, 7.636, 5.277], [10.929, 8.54, 2.076], [3.352, 9.002, 9.172], [8.174, 10.154, 5.423], [7.124, 2.242, 8.523], [6.074, 3.263, 1.079], [11.073, 10.006, 4.494], [8.69, 5.644, 4.004], [10.896, 9.989, 9.358]]}}, "run_times": ["tight r²SCAN relaxation in our DFT code, 6 runs (98 to 102 atoms): 25 to 76 s each on 16 vCPUs (AMD EPYC, Intel Xeon).", "r²SCAN relaxations in our DFT code at a strain of each sign, 36 runs (98 to 102 atoms): 63 to 166 s each on 16 vCPUs (AMD EPYC, Intel Xeon)."]}